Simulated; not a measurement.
{"formula": "CeHf3O8", "space_group": "P1", "property": "point defect", "of": {"defect": "N on O's site", "site": ["O", "1a", 0.244, 0.7559, 0.74]}, "method": {"name": "r²SCAN supercell at one k-point, searched from several starting structures in PBEsol, corrected for its size, and set against HSE06's band edges", "program": "VASP 6.6.1, with our DFT code for the band edges and the permittivity, and pydefect 0.10.1 for the correction", "known_error": "Twenty-four acceptors' levels were 0.26 eV from measured ones on average, and mostly too deep; formation energies were 0.5 eV off for Schottky and Frenkel pairs, nearly all in halides, and a like calculation of neutral oxygen vacancies was 0.8 eV off."}, "notes": ["The band edges are HSE06's, by our DFT code, 3.7 eV apart. Aligned by the mean electrostatic potential, HSE06's valence-band top lies 0.66 eV below r²SCAN's, and its conduction-band bottom 0.85 eV above r²SCAN's, whose gap is 2.15 eV with the supercell's settings. These values leave out spin–orbit coupling, which narrows the ground state's gap by 0.12 eV. Unless it is said below, a deep level stays put while those edges move, so its depth changes by that edge's shift.", "Only the nearest neighbours are listed, so longer bonds may be left out.", "The remaining notes are on the crystal's structure and ground state.", "The gap in r²SCAN is typically 20 to 30% too narrow, by our tests.", "With spin–orbit coupling a gap in r²SCAN is usually too narrow, so it needn't be nearer the real one than the gap without."], "caution": "Some of these results are doubtful; see the notes after them.", "structure": {"cell": {"a": 5.154, "b": 5.175, "c": 5.311, "alpha": 91.42, "beta": 90.39, "gamma": 91.58}, "sites": [["Ce", "1a", 0, 0, 0], ["Hf", "1a", 0.0246, 0.5139, 0.4563], ["Hf", "1a", 0.4815, 0.5132, 0.9538], ["Hf", "1a", 0.4838, 0.0194, 0.513], ["O", "1a", 0.2192, 0.2694, 0.705], ["O", "1a", 0.244, 0.7559, 0.74], ["O", "1a", 0.2951, 0.7592, 0.2535], ["O", "1a", 0.2996, 0.2706, 0.2233], ["O", "1a", 0.6626, 0.1782, 0.8456], ["O", "1a", 0.7218, 0.6904, 0.6495], ["O", "1a", 0.8116, 0.6293, 0.1434], ["O", "1a", 0.8166, 0.1615, 0.365]], "relaxed_in": "r²SCAN", "starting_structure": "an ordered model of a disordered alloy, made by putting other elements into a structure from the Materials Project or the Crystallography Open Database and relaxing it with the learned potential PET-OMat"}, "values": {"stable_charges": null, "transition_levels": null, "formation_energy_with_fermi_level_at_valence_band_top_eV": null, "formation_energy_with_fermi_level_in_mid_gap_eV": null}, "ground_state": {"method": "r²SCAN", "program": "our DFT code", "energy_above_hull_meV_per_atom": 56, "magnetic_order": "none"}, "notes_on_the_results": {"notes": ["Charges from +3 to −1 were calculated, in a supercell of 96 atoms whose images lie 10.6 Å apart. There, at one mean-value k-point, away from Γ, VASP relaxed 15 defect structures with PBEsol, and then, with r²SCAN, the best at each charge that the defect held. A relaxation stops, often at its first step in the second functional, once it is predicted to gain under 4 meV more in the first or 8 meV in the second, and that gain is counted. One that runs out of steps may have up to 50 meV left. The size correction (after Kumagai and Oba) uses a static permittivity of 25 to 32 by axis. Of three sites it is on the one that is lowest at a charge of −1, by 0.15 and 0.43 eV in PBEsol. Its other charges were started only there, and on another site its levels may differ. Of the eight sites that O has, only three were calculated.", "The defect's levels aren't settled, since at a charge of 0 a run didn't finish or didn't settle.", "The study goes on without counting those runs of the defect, so none of the numbers below is settled. As the Fermi level rises through the gap, the defect's charge goes from +3 to +2, then +1, then −1. (+3/+2) lies 1.40 eV above the valence-band top and 2.25 eV below the conduction-band bottom. (+2/+1) lies 1.67 eV above the valence-band top and 1.99 eV below the conduction-band bottom. (+1/−1) lies 1.77 eV above the valence-band top and 1.89 eV below the conduction-band bottom. It takes more than one electron at once (negative U), and there the charge 0 lies 0.27 eV higher. A missing state could only deepen the acceptor level.", "At a charge of −1, it has 3 Hf at 2.11 to 2.16 Å, 1 Ce at 2.18 Å and 2 O at 2.57 to 2.60 Å, where O had 3 Hf at 2.12 to 2.22 Å, 1 Ce at 2.26 Å and 2 O at 2.53 Å. At a charge of +1, it has 2 O at 1.50 to 2.55 Å, 3 Hf at 2.18 to 2.34 Å and 1 Ce at 2.37 Å, where O had 3 Hf at 2.12 to 2.22 Å, 1 Ce at 2.26 Å and 2 O at 2.53 Å, and lies 0.3 Å off the site, and one O atom has moved 0.8 Å towards the defect's site. At a charge of +2, with one unpaired electron and 81% of the atoms' spin on one N and one O, it has 2 O at 1.37 to 2.54 Å and 2 Hf at 2.15 to 2.22 Å, where O had 3 Hf at 2.12 to 2.22 Å, 1 Ce at 2.26 Å and 2 O at 2.53 Å, and lies 0.5 Å off the site. At a charge of +3, it has 2 O at 1.42 to 1.52 Å and 2 Hf at 2.22 to 2.26 Å, where O had 3 Hf at 2.12 to 2.22 Å, 1 Ce at 2.26 Å and 2 O at 2.53 Å, and lies 0.8 Å off the site, and one O atom has moved 1.2 Å towards the defect's site.", "Formation energy, not settled: 2.81 eV with the Fermi level in mid-gap (−1.98 eV at the valence-band top and 0.98 eV at the conduction-band bottom), under the conditions of growth that favour the defect most, with chemical potentials, counted from the elements at 0 K, of −1.03 eV for N and −3.13 eV for O, in equilibrium with N₂ gas at 1000 K and 1 bar, solid HfO₂ from the Materials Project and solid Ce₂Hf₂O₇ (structure by analogy). Where the energy is below zero, the defect would form until it had moved the Fermi level. These energies put the crystal 56 meV per atom above its competing phases of other formulas, so it is taken as level with them, which narrows the chemical potentials' range or fixes them.", "At a charge of 0 the defect can capture an electron from the conduction-band bottom, which frees 2.16 eV. Its luminescence isn't settled, since its levels aren't, so these numbers are only for information. The atoms then move, by 2.5 amu^½ Å in mass-weighted distance, and give 0.91 eV to phonons, so the emission peaks at 1.25 eV. Of that relaxation, 0.28 eV is the correction for the cell's size, mostly for the ions' polarisation beyond it. The motion and its forces are only those within the cell. By the forces that set off that motion, the phonons' mean energy is 56 meV, and so the Huang–Rhys factor is 16. That makes the band 0.53 eV wide at half its height in the cold, and 0.60 eV at 300 K. The two states' parabolas cross 0.43 eV up, which is the classical barrier to capture without light. Any error in HSE06's gap passes into these energies. This capture is at the level (0/−1), 1.50 eV above the valence-band top and 2.16 eV below the conduction-band bottom. That isn't among the levels above, since the state at a charge of 0 misses being stable by 0.27 eV where it comes nearest. In that state, with one unpaired electron and 54% of the atoms' spin on one N, it has 3 Hf at 2.17 to 2.25 Å, 1 Ce at 2.28 Å and 3 O at 2.41 to 2.60 Å, where O had 3 Hf at 2.12 to 2.22 Å, 1 Ce at 2.26 Å and 3 O at 2.52 to 2.60 Å.", "At a charge of 0 at least one starting structure didn't settle, or rearranged the whole cell, and is left out. Much of the conduction-band bottom lies on Ce, whose 4f levels r²SCAN misplaces, so the defect's levels are less sure than usual."]}, "run_times": {"this_property": ["Our DFT code, r²SCAN single point (12 atoms, 72 k-points): 21 s on 4 vCPUs (AMD EPYC).", "Our DFT code, HSE06 single point with band energies (12 atoms, 72 k-points, bands at 3 k-points): 1.7 min on 16 vCPUs (AMD EPYC).", "Our DFT code, r²SCAN single point with band energies (12 atoms, 128 k-points, bands at 4 k-points): 43 s on 4 vCPUs (AMD EPYC).", "Our DFT code, r²SCAN DFPT Γ-point phonons, permittivity and Born charges with their ground state (12 atoms, 108 k-points, 144-point k-mesh for the field's response in a reduced basis): 17 min on 16 vCPUs (AMD EPYC).", "pydefect, finite-size charge corrections, 25 runs: 2 to 4 s each on 4 vCPUs, summing to 61 s.", "Its runs, timed or not, include those on the perfect crystal, and any on an element, but not those behind its hull of competing phases."]}}